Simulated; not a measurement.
{"formula": "NiSe2O5", "space_group": "C2/c", "property": "relaxed structure and formation energy", "method": {"name": "r²SCAN+U (U = 2.4 eV on Ni)", "program": "dft", "known_error": "On oxides and halides with a U in our tests, it missed measured formation enthalpies by 0.03 eV per atom and volumes by 1% on average. Its competing phases and elements may have used any of our builds. Put on one zero, their energies agreed within 0.13 meV per atom in nine of ten, but about one magnetic run in fifty ended in another state."}, "notes": ["A learned potential took the relaxation's first steps, and DFT finished it. No distortion of lower symmetry was looked for, except any that an order of spins or orbitals brings, so the crystal may be unstable against one.", "The hull is built from a list of measured and predicted phases of these elements, in the same method. Most of those were relaxed by a learned potential and then loosely by DFT, which in a few left the potential's cell as it was.", "The energies of the metals with a U, and of O₂, F₂ and Cl₂, each have a shift that is fitted to measured formation enthalpies.", "A label such as O1 counts that element's sites, in the structure's order.", "The formation energy is relative to Ni's fitted energy, trigonal Se and O₂'s fitted energy.", "Its gap is called direct or indirect in the zone of the magnetic cell, which is twice as large as the crystal's primitive cell and folds its bands.", "In our tests on oxides of divalent Mn or Ni, the gap in r²SCAN with a U was mostly too narrow, by up to 1.8 eV.", "r²SCAN+U can choose the wrong magnetic order, or give one to a crystal that really has none."], "structure": {"cell": {"a": 7.931, "b": 10.503, "c": 5.716, "beta": 118.3}, "sites": [["Ni", "4e", 0, 0.0765, 0.25], ["Se", "8f", 0.1516, 0.3556, 0.123], ["O", "4e", 0, 0.4233, 0.25], ["O", "8f", 0.1465, 0.067, 0.6629], ["O", "8f", 0.1898, 0.2065, 0.2348]], "relaxed_in": "r²SCAN+U (U = 2.4 eV on Ni)", "before_relaxation": {"source": "a guess, made by putting other elements into another crystal's structure, and relaxing or resizing it with learned potentials", "space_group": "C2/c", "cell": {"a": 7.887, "b": 10.461, "c": 5.709, "beta": 117.37}, "sites": [["Ni", "4e", 0, 0.0774, 0.25], ["Se", "8f", 0.1546, 0.3569, 0.1252], ["O", "4e", 0, 0.4255, 0.25], ["O", "8f", 0.1436, 0.0671, 0.6578], ["O", "8f", 0.1897, 0.206, 0.2349]]}}, "values": {"formation_energy_eV_per_atom": -0.995, "energy_above_hull_meV_per_atom": 0, "band_gap_eV": 3.53, "gap_is_direct": true, "least_direct_gap_eV": 3.53, "density_g_per_cm3": 4.7, "volume_Å3_per_atom": 13.1, "magnetic_order": "antiferromagnetic", "kind_of_order_is_decided_in_this_method": true, "net_moment_μB_per_formula_unit": 0.0, "dimensions_of_bonding": 3, "is_polar": false, "nearest_neighbours_Å": {"Se–O": 1.66, "Ni–O": 2.06}, "neighbours": {"Ni": "6 O (2 at 2.06, 2 at 2.08 and 2 at 2.10 Å) [NiO₆ octahedron, angles 77 to 99°]", "Se": "3 O (1 at 1.66, 1 at 1.69 and 1 at 1.82 Å) [SeO₃ trigonal pyramid]", "O1": "2 Se at 1.82 Å (134° apart)", "O2": "1 Se at 1.69 Å and 2 Ni at 2.08 and 2.10 Å", "O3": "1 Se at 1.66 Å and 1 Ni at 2.06 Å (Se–O–Ni 129°)"}, "shortest_distances_of_other_pairs_Å": {"Ni–Ni": 3.28}, "lowest_mixture_of_other_formulas": [{"formula": "NiSeO3", "space_group": "C2/c", "share_of_atoms": 0.625, "formation_energy_eV_per_atom": -1.089, "structure_is_from": "the Materials Project"}, {"formula": "SeO2", "space_group": "P4_2/mbc", "share_of_atoms": 0.375, "formation_energy_eV_per_atom": -0.803, "structure_is_from": "the Materials Project"}], "energy_above_that_mixture_meV_per_atom": -14}, "notes_on_the_results": {"notes": ["Through its 6 O, Ni shares edges with 2 Ni, and corners with 6 Se. Through its 3 O, Se shares corners with 3 Ni and 1 Se (Se–O–Se 134°).", "Another structure of this formula, one from Alexandria in space group Pbcn, lies 2 meV per atom below the crystal, which counts as a tie, and has nearly the same volume.", "The relaxed crystal is itself among the listed phases, one built by analogy with a form of MnSe₂O₅.", "Occupations of the d shells' natural orbitals, out of 1 for each spin, with U = 2.4 eV on Ni: Ni, majority 1.00 × 3, 0.99 × 2 and minority 1.00 × 2, 0.99, 0.13, 0.12."]}, "run_times": {"relaxation_and_ground_state": ["The learned potential PET-OMat, first guess at the structure, which DFT may not use (16 atoms): 11 s on 4 vCPUs (AMD EPYC).", "r²SCAN+U single point, 10 runs: from 8 s (16 atoms, 36 k-points, light settings) to 18 s (32 atoms, 16 k-points, spin-polarised, light settings) on 4 vCPUs (AMD EPYC), summing to 2.2 min.", "r²SCAN+U single point, 8 runs (spin-polarised): from 6 s (32 atoms, 18 k-points, light settings) to 33 s (32 atoms, 90 k-points) on 16 vCPUs (AMD EPYC), summing to 1.7 min.", "r²SCAN+U relaxation (16 atoms, 45 k-points, spin-polarised, 8 steps): 17 s on 16 vCPUs (AMD EPYC).", "r²SCAN+U single point with band energies, 3 runs (32 atoms, 90 k-points, spin-polarised): from 47 s (bands at 20 k-points) to 70 s (bands at 82 k-points) on 16 vCPUs (AMD EPYC), summing to 2.8 min.", "Together these used 87 vCPU-minutes."]}}